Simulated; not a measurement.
{"formula": "Zr6GeP2", "space_group": "P-62m", "property": "orbital make-up of the electronic states", "method": {"name": "r²SCAN, with Löwdin's projections of the states", "program": "our DFT code", "known_error": "In our tests on 61 crystals, our DFT code and VASP agreed within 0.05 eV on a centre and 1 point on a share nine times in ten, but another choice of orbitals often changes a share by 10 to 60% of itself, and typically moves a centre by 0.1 eV, or by 0.3 for an early metal's d and 0.7 for a metal's p."}, "notes": ["Our DFT code projects the states on free atoms' orbitals, made orthogonal by Löwdin's method, and our own script averages over energy, so counts and shares are approximate.", "A shell's centre is the mean energy of the middle 80% of its filled states, over all its element's atoms, and its marks are the means around their 10% and 90% points. Its count includes its share of the bonds, so a formally empty shell has one too.", "Energies are from the Fermi level, and states are counted down to −17 eV. A shell may have gaps between its marks, so its centre is a mean and needn't be a level. Weight in a distant band can pull a mark far out, and the centre too.", "Densities of states are of both spins, and are converged to about 5%, except beside narrow peaks and in dips. Those at the Fermi level are averaged over about 0.1 eV, so beside a steep edge they take in its tail.", "The rest of the states lies in shells that aren't named, such as most elements' outer s, or in no orbital, as between the atoms. Most metals' empty p shells aren't projected on, so their neighbours' counts and shares take in part of that weight."], "structure": {"cell": {"a": 7.217, "c": 3.841}, "sites": [["Zr", "3f", 0.4118, 0, 0], ["Zr", "3g", 0.741, 0, 0.5], ["Ge", "1a", 0, 0, 0], ["P", "2d", "1/3", "2/3", 0.5]], "relaxed_in": "r²SCAN", "starting_structure": "a calculated one from the Open Quantum Materials Database"}, "values": {"filled_shells": {"Zr 4d": {"electrons_per_atom": 3.2, "centre_eV": -2.08, "lower_mark_eV": -5.7, "upper_mark_eV": -0.6}, "Ge 4s": {"electrons_per_atom": 1.3, "centre_eV": -9.41, "lower_mark_eV": -9.7, "upper_mark_eV": -7.3}, "Ge 4p": {"electrons_per_atom": 3.0, "centre_eV": -3.23, "lower_mark_eV": -4.7, "upper_mark_eV": -1.7}, "P 3p": {"electrons_per_atom": 3.8, "centre_eV": -4.16, "lower_mark_eV": -5.3, "upper_mark_eV": -2.6}}, "states_at_the_fermi_level_per_eV_per_atom": 0.26, "mean_states_per_eV_per_atom_in_ranges_from_the_fermi_level": {"−1.5 to 0 eV": 0.83, "−0.3 to 0 eV": 0.27, "0 to 0.3 eV": 0.33, "0 to 1.5 eV": 0.67}, "shares_at_the_fermi_level_percent": {"Zr 4d": 87, "P 3p": 4, "Ge 4p": 2, "the rest": 7}, "states_at_the_fermi_level_per_eV_per_atom_of_its_element": {"Zr 4d": 0.34, "Ge 4s": 0.006, "Ge 4p": 0.042, "P 3p": 0.042}}, "ground_state": {"method": "r²SCAN", "program": "our DFT code", "energy_above_hull_meV_per_atom": 50, "magnetic_order": "none"}, "notes_on_the_results": {"notes": ["Within 1.5 eV of the Fermi level the density of states, per eV and atom and averaged over about 0.1 eV, is highest (1.41) at −0.80 eV. It stays above half of that from −1.73 to −0.63 eV, which reaches beyond those 1.5 eV. Within 1.5 eV of the Fermi level it is lowest (0.25) at −0.40 eV."]}, "run_times": {"this_property": ["Our DFT code, r²SCAN single point with density of states (9 atoms, 324 k-points, 2,057-point k-mesh for the density of states): 20 s on 16 vCPUs (AMD EPYC)."]}}